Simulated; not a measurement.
{"material": "amorphous Mg₀.₇B₀.₃O₀.₉₉N₀.₁₁ on GaN", "family": "amorphous insulators on GaN and silicon carbide", "design": {"channel": "GaN", "host": "Mg", "guest": "B", "share": 0.3, "nitrogen": 0.1}, "what": "one cell of amorphous Mg₀.₇B₀.₃O₀.₉₉N₀.₁₁", "formula": "Mg45B19N7O63", "method": "Quenched from the melt with the learned potential PET-MAD, which also gave the vibrations, and relaxed with its cell in r²SCAN (our DFT code). The gap with vibrations is from one snapshot, so its difference from the gap at rest is noisy. A gap is at Γ. It passes over one filled level for every 20 anions, and up to as many empty ones that are spread over fewer than ten atoms. The optical permittivity is from r²SCAN in VASP.", "check_against_measurements": {"summary": "Barriers for holes were compared with 18 photoemission values from three groups, mostly of simple oxides on GaN. A change of insulator within one group's values was 0.63 eV off, against 1.03 eV for predicting no change, but among the metal oxides alone it was hardly better than predicting no change. Barriers for electrons failed the same check (1.6 eV off, no better than no change), and oxynitrides, the interface's own dipole and the other properties are unchecked.", "properties": {"barrier for holes": {"bar": "missed, with an error in a change of 0.63 eV, where 0.5 was allowed and predicting no change gives 1.03", "least_change_taken_as_resolved": "0.65 eV"}}, "failed": {"barrier for electrons": "an error in a change of 1.63 eV, against a bar of 0.50 and 1.60 for predicting no change"}}, "known_limit": "Against 12 measured cases on GaN and SiC, ten of this method's conduction edges were within about 0.8 eV, as often high as low. MgO's was about 3 eV too low, and that of an oxide of Al and Ti 1.5 eV too high. So a change in the barrier for electrons between insulators was no better than predicting none.", "caveats": ["By our own rule, a cell is partly crystallised if its cations' strongest Bragg peak is over half a perfect crystal's. Glassy ones have 0.15 to 0.4 of it, and some lie between.", "The hybrid's gaps of these glasses can miss those of real films by about 2 eV either way. Silica's is 9.9 eV against a measured 8.9 (Afanas'ev and Stesmans, 2000), and MgO's barriers on GaN are 2.3 eV for holes and 0.1 for electrons, against a measured 1.2 and 2.8 (Supardan and colleagues, 2019)."], "quench_ps": 14.7, "partly_crystallised": false, "density_g_cm3": 2.561, "optical_permittivity_zz": 2.625, "gap_ev": {"r2scan": 3.758, "hse06": 4.768, "dielectric_dependent_pbe0": 6.654, "dielectric_dependent_pbe0_with_vibrations": 6.304}, "cations": {"B": {"anions_around": 2.895, "median_bond_angstrom": 1.386}, "Mg": {"anions_around": 4.667, "median_bond_angstrom": 2.039}}, "largest_force_left_ev_angstrom": 0.054, "structure_from_learned_potential": {"lattice_angstrom": [[11.629, 0.0, 0.0], [0.0, 11.629, 0.0], [0.0, 0.0, 11.629]], "sites_fractional": [["Mg", 0.7598, 0.819, 0.8923], ["Mg", 0.3567, 0.996, 0.7247], ["N", 0.7332, 0.4376, 0.2278], ["O", 0.8972, 0.193, 0.9705], ["O", 0.3298, 0.1615, 0.2179], ["O", 0.6107, 0.8957, 0.579], ["Mg", 0.4327, 0.2249, 0.6039], ["Mg", 0.5803, 0.8706, 0.1526], ["B", 0.4628, 0.165, 0.8421], ["O", 0.2303, 0.8347, 0.4071], ["O", 0.5448, 0.1483, 0.4998], ["B", 0.7273, 0.5692, 0.5239], ["O", 0.7021, 0.3869, 0.79], ["Mg", 0.2678, 0.7756, 0.7944], ["Mg", 0.057, 0.1873, 0.3239], ["O", 0.2804, 0.6263, 0.5613], ["Mg", 0.8619, 0.9984, 0.364], ["O", 0.7094, 0.0946, 0.3859], ["B", 0.7254, 0.8221, 0.2913], ["N", 0.8684, 0.9021, 0.5196], ["O", 0.5267, 0.4533, 0.8834], ["O", 0.1354, 0.7895, 0.0816], ["O", 0.0154, 0.7523, 0.5318], ["B", 0.3287, 0.3704, 0.4078], ["O", 0.1949, 0.2887, 0.9444], ["O", 0.3931, 0.8193, 0.9093], ["N", 0.8029, 0.7283, 0.2805], ["Mg", 0.1918, 0.5231, 0.6532], ["Mg", 0.0836, 0.4314, 0.4088], ["O", 0.8447, 0.2068, 0.1744], ["O", 0.9019, 0.7188, 0.8328], ["Mg", 0.4538, 0.4608, 0.7302], ["B", 0.6357, 0.406, 0.8869], ["O", 0.8937, 0.5159, 0.8075], ["O", 0.2387, 0.0518, 0.8283], ["B", 0.9989, 0.209, 0.717], ["Mg", 0.0771, 0.9626, 0.1095], ["Mg", 0.6808, 0.0986, 0.2096], ["Mg", 0.3239, 0.3889, 0.9578], ["O", 0.7689, 0.9474, 0.7803], ["Mg", 0.5902, 0.0444, 0.9772], ["O", 0.0717, 0.0423, 0.9502], ["Mg", 0.9375, 0.4464, 0.6538], ["B", 0.1531, 0.9908, 0.8793], ["O", 0.3314, 0.6187, 0.2038], ["Mg", 0.5683, 0.4003, 0.4556], ["B", 0.242, 0.5532, 0.8536], ["B", 0.5003, 0.8334, 0.9388], ["O", 0.0778, 0.9435, 0.5554], ["Mg", 0.3958, 0.9852, 0.2204], ["O", 0.8982, 0.8798, 0.0035], ["Mg", 0.3494, 0.915, 0.5065], ["Mg", 0.2887, 0.8504, 0.0533], ["B", 0.6642, 0.1709, 0.4855], ["O", 0.1107, 0.2214, 0.6775], ["B", 0.9301, 0.6114, 0.8642], ["O", 0.9375, 0.1324, 0.4357], ["O", 0.3025, 0.8499, 0.655], ["O", 0.3961, 0.2359, 0.7755], ["Mg", 0.836, 0.2502, 0.3737], ["O", 0.26, 0.5549, 0.9686], ["O", 0.1228, 0.1555, 0.1642], ["O", 0.6179, 0.8231, 0.3414], ["Mg", 0.4615, 0.2173, 0.1194], ["N", 0.4176, 0.8032, 0.1714], ["Mg", 0.3404, 0.7455, 0.3316], ["Mg", 0.8991, 0.3829, 0.1837], ["B", 0.5595, 0.679, 0.7206], ["B", 0.825, 0.168, 0.0625], ["O", 0.7746, 0.4847, 0.5929], ["O", 0.7234, 0.1453, 0.602], ["Mg", 0.8772, 0.0675, 0.5859], ["Mg", 0.0273, 0.7831, 0.9446], ["O", 0.5339, 0.0372, 0.1439], ["Mg", 0.8861, 0.8398, 0.1666], ["O", 0.5307, 0.368, 0.6165], ["O", 0.0641, 0.4804, 0.5622], ["O", 0.1768, 0.0992, 0.3971], ["Mg", 0.1798, 0.7728, 0.5538], ["Mg", 0.6828, 0.5969, 0.272], ["O", 0.5365, 0.6189, 0.1584], ["O", 0.6043, 0.2572, 0.2088], ["O", 0.3282, 0.0766, 0.5827], ["O", 0.1807, 0.6329, 0.7919], ["Mg", 0.7597, 0.8297, 0.6488], ["Mg", 0.5542, 0.4752, 0.0602], ["B", 0.391, 0.6652, 0.5693], ["Mg", 0.3495, 0.4534, 0.227], ["O", 0.0587, 0.5278, 0.1447], ["O", 0.9921, 0.9409, 0.2576], ["O", 0.4242, 0.9855, 0.3786], ["Mg", 0.6944, 0.3177, 0.636], ["Mg", 0.0672, 0.2148, 0.0111], ["O", 0.322, 0.2891, 0.4901], ["O", 0.5088, 0.063, 0.7923], ["B", 0.669, 0.3463, 0.2172], ["O", 0.9283, 0.3026, 0.7361], ["Mg", 0.6409, 0.0221, 0.69], ["O", 0.234, 0.4092, 0.3463], ["O", 0.7558, 0.6824, 0.5458], ["Mg", 0.8971, 0.0298, 0.8803], ["Mg", 0.3415, 0.1337, 0.4097], ["O", 0.2482, 0.9991, 0.1305], ["N", 0.6028, 0.861, 0.9756], ["N", 0.4655, 0.6367, 0.6673], ["O", 0.4323, 0.412, 0.3662], ["Mg", 0.7405, 0.5552, 0.7495], ["O", 0.6912, 0.3967, 0.9883], ["Mg", 0.115, 0.9461, 0.3756], ["O", 0.9518, 0.4067, 0.023], ["Mg", 0.8752, 0.7398, 0.4395], ["B", 0.2328, 0.1129, 0.1711], ["O", 0.747, 0.9256, 0.228], ["O", 0.9559, 0.1004, 0.732], ["Mg", 0.2266, 0.2193, 0.8009], ["Mg", 0.1837, 0.6308, 0.1059], ["Mg", 0.8531, 0.3516, 0.8917], ["N", 0.6578, 0.7056, 0.7707], ["O", 0.4871, 0.1812, 0.9545], ["O", 0.6984, 0.2906, 0.4609], ["O", 0.1515, 0.8729, 0.8679], ["O", 0.7345, 0.0978, 0.0411], ["O", 0.4183, 0.3822, 0.0964], ["O", 0.2898, 0.463, 0.7871], ["O", 0.9741, 0.3403, 0.3275], ["Mg", 0.5802, 0.9863, 0.4355], ["B", 0.0054, 0.5084, 0.0443], ["O", 0.6457, 0.5542, 0.4407], ["Mg", 0.596, 0.7473, 0.4926], ["B", 0.434, 0.6817, 0.1694], ["B", 0.9855, 0.8695, 0.5422], ["O", 0.4326, 0.7264, 0.4757], ["Mg", 0.1563, 0.0984, 0.5664], ["O", 0.998, 0.6018, 0.9643]]}, "structure_after_r2scan": {"lattice_angstrom": [[11.508, 0.335, -0.412], [0.335, 11.758, -0.115], [-0.412, -0.115, 11.548]], "sites_fractional": [["Mg", 0.7644, 0.8212, 0.8927], ["Mg", 0.3512, 0.0087, 0.7219], ["N", 0.6865, 0.4306, 0.2354], ["O", 0.8795, 0.1881, 0.9685], ["O", 0.3186, 0.1588, 0.2135], ["O", 0.6122, 0.9014, 0.5672], ["Mg", 0.4323, 0.2375, 0.6063], ["Mg", 0.5776, 0.8548, 0.1587], ["B", 0.4567, 0.1629, 0.8455], ["O", 0.2369, 0.8438, 0.4024], ["O", 0.5352, 0.1618, 0.4926], ["B", 0.7376, 0.5717, 0.5308], ["O", 0.7158, 0.4189, 0.8038], ["Mg", 0.2823, 0.782, 0.7892], ["Mg", 0.0281, 0.1835, 0.3021], ["O", 0.286, 0.6386, 0.5537], ["Mg", 0.8607, 0.9968, 0.3603], ["O", 0.7059, 0.0979, 0.3883], ["B", 0.7445, 0.801, 0.2844], ["N", 0.8715, 0.9008, 0.5135], ["O", 0.5451, 0.4643, 0.9057], ["O", 0.1297, 0.7839, 0.0789], ["O", 0.0322, 0.7578, 0.5444], ["B", 0.3156, 0.3807, 0.4146], ["O", 0.1654, 0.3013, 0.9243], ["O", 0.4004, 0.8089, 0.9153], ["N", 0.8317, 0.7129, 0.2742], ["Mg", 0.1871, 0.5472, 0.6343], ["Mg", 0.0646, 0.421, 0.4074], ["O", 0.8322, 0.1967, 0.1727], ["O", 0.9124, 0.6911, 0.868], ["Mg", 0.4638, 0.4697, 0.746], ["B", 0.6594, 0.4277, 0.9059], ["O", 0.9319, 0.4956, 0.8226], ["O", 0.2327, 0.0624, 0.8238], ["B", 0.9811, 0.2033, 0.7093], ["Mg", 0.0596, 0.9703, 0.0973], ["Mg", 0.6751, 0.089, 0.2069], ["Mg", 0.2789, 0.4025, 0.9833], ["O", 0.7762, 0.9422, 0.7767], ["Mg", 0.577, 0.0304, 0.9811], ["O", 0.069, 0.0507, 0.94], ["Mg", 0.9549, 0.4283, 0.6607], ["B", 0.1563, 0.0013, 0.8769], ["O", 0.3336, 0.6192, 0.2027], ["Mg", 0.5608, 0.4129, 0.47], ["B", 0.25, 0.5669, 0.8377], ["B", 0.5097, 0.8198, 0.9439], ["O", 0.0815, 0.9504, 0.5422], ["Mg", 0.3917, 0.9791, 0.2174], ["O", 0.9108, 0.8923, 0.9996], ["Mg", 0.3651, 0.9166, 0.5062], ["Mg", 0.2778, 0.8478, 0.0462], ["B", 0.6565, 0.1795, 0.4915], ["O", 0.0863, 0.2286, 0.6672], ["B", 0.9586, 0.5852, 0.8941], ["O", 0.9328, 0.1359, 0.4365], ["O", 0.3148, 0.8605, 0.6556], ["O", 0.3891, 0.2328, 0.7726], ["Mg", 0.8221, 0.2572, 0.3787], ["O", 0.2761, 0.5706, 0.9537], ["O", 0.1079, 0.1562, 0.1548], ["O", 0.6339, 0.7829, 0.3211], ["Mg", 0.4414, 0.2154, 0.1211], ["N", 0.41, 0.8026, 0.1721], ["Mg", 0.3382, 0.7431, 0.3282], ["Mg", 0.8458, 0.3708, 0.1616], ["B", 0.5721, 0.6822, 0.7193], ["B", 0.8112, 0.159, 0.0581], ["O", 0.7878, 0.4893, 0.6037], ["O", 0.7148, 0.1438, 0.6076], ["Mg", 0.8682, 0.0661, 0.5768], ["Mg", 0.0366, 0.7931, 0.9312], ["O", 0.5293, 0.0221, 0.1456], ["Mg", 0.8984, 0.8355, 0.1638], ["O", 0.5354, 0.3704, 0.6315], ["O", 0.0544, 0.484, 0.5581], ["O", 0.1666, 0.1111, 0.3834], ["Mg", 0.1931, 0.7912, 0.5483], ["Mg", 0.6746, 0.602, 0.2777], ["O", 0.5356, 0.6222, 0.1532], ["O", 0.5854, 0.2405, 0.2199], ["O", 0.3229, 0.0826, 0.5766], ["O", 0.1818, 0.6523, 0.7807], ["Mg", 0.7672, 0.8333, 0.6394], ["Mg", 0.5421, 0.4696, 0.0772], ["B", 0.399, 0.6688, 0.5697], ["Mg", 0.3182, 0.4541, 0.2281], ["O", 0.16, 0.4632, 0.1167], ["O", 0.9892, 0.9533, 0.2498], ["O", 0.4245, 0.9871, 0.3774], ["Mg", 0.7097, 0.3242, 0.653], ["Mg", 0.0582, 0.2189, 0.0045], ["O", 0.3108, 0.2973, 0.4928], ["O", 0.5107, 0.0607, 0.7973], ["B", 0.6328, 0.3364, 0.233], ["O", 0.8975, 0.2918, 0.7261], ["Mg", 0.6393, 0.0225, 0.6921], ["O", 0.2163, 0.4281, 0.3558], ["O", 0.7726, 0.6829, 0.5426], ["Mg", 0.8941, 0.0326, 0.8732], ["Mg", 0.335, 0.1392, 0.4085], ["O", 0.2347, 0.9954, 0.1309], ["N", 0.6134, 0.8492, 0.9826], ["N", 0.4718, 0.6389, 0.6749], ["O", 0.4181, 0.4151, 0.3741], ["Mg", 0.7766, 0.5701, 0.7598], ["O", 0.7282, 0.4031, 0.005], ["Mg", 0.1199, 0.9565, 0.3652], ["O", 0.9744, 0.3818, 0.0495], ["Mg", 0.8943, 0.7273, 0.4447], ["B", 0.2199, 0.1095, 0.169], ["O", 0.7509, 0.9112, 0.2354], ["O", 0.954, 0.0948, 0.7264], ["Mg", 0.2178, 0.2292, 0.7895], ["Mg", 0.1891, 0.6277, 0.0873], ["Mg", 0.8628, 0.3515, 0.8963], ["N", 0.6749, 0.7137, 0.7614], ["O", 0.4716, 0.1727, 0.9614], ["O", 0.6927, 0.2947, 0.473], ["O", 0.1694, 0.8823, 0.8772], ["O", 0.7239, 0.0886, 0.0354], ["O", 0.4049, 0.3813, 0.1029], ["O", 0.2899, 0.4756, 0.77], ["O", 0.9467, 0.3441, 0.3157], ["Mg", 0.5798, 0.004, 0.4351], ["B", 0.0556, 0.4615, 0.0552], ["O", 0.6459, 0.5586, 0.4503], ["Mg", 0.6038, 0.7496, 0.4825], ["B", 0.4305, 0.6823, 0.1677], ["B", 0.9932, 0.8743, 0.539], ["O", 0.4402, 0.7278, 0.4784], ["Mg", 0.1433, 0.1097, 0.5499], ["O", 0.0275, 0.5676, 0.9969]]}, "run_times": ["r²SCAN and HSE06 on the channel's crystal in our DFT code (4 atoms): 11 s on 16 vCPUs (Intel Xeon).", "melt, quench and vibrations of the glass with PET-MAD, 6 runs (134 atoms): 1,848 to 1,910 s each on 4 vCPUs (AMD EPYC).", "r²SCAN relaxation of the glass in our DFT code, 6 runs (134 atoms): 339 to 821 s each on 16 vCPUs (Intel Xeon).", "levels of the glass in our DFT code, once with HSE06 and twice with dielectric-dependent PBE0, 6 runs (134 atoms): 324 to 904 s each on 16 vCPUs (AMD EPYC, Intel Xeon).", "melt and quench of the insulator on the channel with PET-MAD, 10 runs (317 atoms): 910 to 1,846 s each on 16 vCPUs (AMD EPYC, Intel Xeon).", "r²SCAN relaxation of the stack in our DFT code, 10 runs (407 atoms): 368 to 1,564 s each on 16 vCPUs (Intel Xeon)."]}